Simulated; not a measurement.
{"property": "migration barrier of a dopant or an impurity", "host": "AlN", "host_structure": "wurtzite", "guest": "Be", "defect": "interstitial Be", "charge": 2, "unpaired_electrons": 0, "choice_of_charge": "Only this charge was tried. It needn't be the stable one at a given Fermi level.", "definition": "The highest point of the lowest path that was found on which the guest can travel without end in at least one direction, counted from the defect's lowest form (a form is a relaxed local minimum), at a fixed charge and spin. As for diffusion in equilibrium, the path needn't pass through that form, though a guest that starts there has to get out of it first. The guest may take a host atom's site while that atom stays beside it (within 3.3 Å for the lowest form, unless the path has a lower one, and about 4.7 Å on the way, or 0.3 Å more in the larger cell). It leaves out the energy to form the defect, and any trapping at others.", "method": "Plane-wave PAW DFT in our DFT code, on the host's r²SCAN lattice, with the supercell fixed and all atoms free. Forms were relaxed from many starts and joined by climbing-image elastic bands, in r²SCAN at 420 eV, in 96 sites with one mean-value k-point. The search then went on from its low forms and hops in 300 sites with the Γ point. In all it took 66 relaxations and 27 bands in r²SCAN. r²SCAN's barrier is from single points on the deciding structures, at 520 eV with one mean-value k-point. HSE06's adds to each of those the change from r²SCAN to HSE06 in the 96-site cell, where both relaxed the forms and the bands. HSE06 had no search of its own. The barrier has no spin polarisation. Single points at 420 eV, with the searches' k-points, then tested the lowest form and the highest saddle against r²SCAN's triplet and, if that lay under 2.5 eV above, against a start with opposite spins. Warnings about magnetism can come from those. A charged cell has a uniform background, and no correction, which would nearly cancel in a barrier. There is no zero-point, thermal, spin–orbit or added dispersion term.", "known_errors": "Against measured barriers of interstitials, r²SCAN missed 13 in covalent semiconductors, mostly silicon, by 0.11 eV on average (at worst 0.75 too low); 5 of H, Li and He in TiO₂, SnO₂ and In₂O₃ by 0.42 eV on average (at worst 1.15 too low); and 10 loosely measured ones, most in nitrides, by 0.43 eV on average (at worst 1.15 too low). HSE06 did about as well. None was of a halogen or in HfO₂, ZrO₂ or Al₂O₃, and a measured barrier can include trapping or be along a harder direction. The search can miss a lower form or path. A second one, with other random starts and twice the effort, moved 3 of 97 barriers by over 0.1 eV. VASP, on the same structures, came within 0.02 eV of 18 r²SCAN barriers of closed-shell defects in hosts with a gap, on average, and 0.11 at worst.", "doubts": ["Some of these results are doubtful; see the notes after them."], "migration_barrier_eV": {"r2SCAN": 0.94, "HSE06": 0.92}, "r2SCAN_barrier_is_for_travel": "within the (0 0 1) plane", "directions": {"about": "These are r²SCAN's as relaxed, and those by extent count from form A. Directions and planes are in the conventional cell, and stand for their equivalents, which together may span more dimensions than one path does. All but the lowest had a lighter search, and so are upper bounds.", "r2SCAN_barriers_by_extent_of_travel_eV": {"within the (0 0 1) plane": 0.94, "in all three dimensions": 1.77}}, "path": {"about": "Structures and energies here are r²SCAN's as relaxed, before the final single points, and energies count from form A. A letter stands for all of a form's copies by symmetry, and a hop may be taken either way. Up to five of the lowest forms are listed, with those on the path. Other atoms than those named may lie well off their sites.", "forms": {"A": {"r2SCAN_energy_eV": 0.0, "is": "Be between the sites. Nearest to the guest are 3 N at 1.67 Å."}, "B": {"r2SCAN_energy_eV": 0.91, "is": "Be between the sites. Nearest to the guest are 1 N at 1.57 Å, 3 N at 1.83 Å and 1 Al at 1.92 Å."}}, "hops": [{"hop": 1, "between": ["A", "A"], "largest_moves": "Be by 3.1 Å", "r2SCAN_energies_along_it_eV": [0.0, 0.61, 0.78, 0.94, 0.94, 0.83, 0.73, 0.31, 0.0], "is_the_highest": true}], "a_sequence_of_hops_that_repeats": [1], "at_the_highest_saddle": "Nearest to the guest are 3 N at 1.57 to 1.72 Å and 1 Al at 1.95 Å."}, "r2SCAN_as_relaxed_by_sites_in_the_supercell_eV": {"96": 0.93, "300": 0.94, "96, for the larger cell's form and saddle": 0.93}, "structures": {"about": "The cells are the host's r²SCAN ones. The atoms are those within 4.5 Å of the guest, in Å from it, as r²SCAN relaxed them. The saddle needn't lie beside the lowest form.", "space_group": "P6_3mc (186)", "conventional_cell_ang": [[3.107, 0.0, 0.0], [-1.553, 2.69, 0.0], [0.0, 0.0, 4.978]], "supercell_ang": [[0.0, 0.0, 14.935], [15.533, 0.0, 0.0], [-7.767, 13.452, 0.0]], "lowest_form": ["Be 0.00 0.00 0.00", "N -1.42 -0.82 0.32", "N 0.00 1.63 0.32", "N 1.42 -0.82 0.32", "Al 0.00 -1.96 1.05", "Al 1.69 0.98 1.05", "Al -1.69 0.98 1.05", "Al -1.59 -0.92 -1.68", "Al 1.59 -0.92 -1.68", "Al 0.00 1.83 -1.68", "N 0.00 -1.79 -2.16", "N -1.55 0.90 -2.16", "N 1.55 0.90 -2.16", "N 1.57 0.90 2.88", "N 0.00 -1.81 2.88", "N -1.57 0.90 2.88", "N 0.00 -3.63 0.34", "N 3.14 1.82 0.34", "N -3.14 1.81 0.34", "Al 3.10 -1.79 0.93", "Al 0.00 3.58 0.93", "Al -3.10 -1.79 0.93", "Al 1.56 -0.90 3.47", "Al 0.00 1.80 3.47", "Al -1.56 -0.90 3.47", "Al 0.00 -3.61 -1.57", "Al 3.12 1.80 -1.57", "Al -3.12 1.80 -1.57", "N 0.00 3.61 -2.15", "N 3.13 -1.80 -2.15", "N -3.13 -1.80 -2.15", "Al 0.00 -1.81 -4.08", "Al 1.56 0.90 -4.08", "Al -1.56 0.90 -4.08"], "highest_saddle": ["Be 0.00 0.00 0.00", "N 0.00 0.23 -1.56", "N 1.40 -0.55 0.83", "N -1.40 -0.55 0.83", "Al 0.00 0.38 1.91", "N 0.00 1.96 0.89", "Al 1.71 -0.70 -1.17", "Al -1.71 -0.70 -1.17", "Al 0.00 2.15 -1.05", "Al 1.53 -2.42 1.48", "Al -1.53 -2.42 1.48", "N 1.57 -2.46 -1.62", "N -1.57 -2.46 -1.62", "N 0.00 -3.31 0.88", "Al 3.09 0.29 1.47", "Al -3.09 0.29 1.47", "Al 0.00 -3.34 -1.02", "Al 0.00 0.26 -3.53", "N 3.16 0.29 -1.62", "N -3.16 0.29 -1.62", "N 0.00 0.28 3.65", "Al 1.57 2.96 1.49", "Al -1.57 2.96 1.49", "N 1.56 2.96 -1.59", "N -1.56 2.96 -1.59", "N 3.10 2.07 0.89", "N -3.10 2.07 0.89", "Al 3.13 2.08 -1.01", "Al -3.13 2.08 -1.01", "N 1.56 -0.63 -4.04", "N -1.56 -0.63 -4.04", "N 1.54 -2.39 3.38", "N -1.55 -2.39 3.38", "Al 1.59 -0.65 4.08", "Al -1.60 -0.65 4.08"]}, "notes_on_the_results": {"doubts": ["The lowest form's or the saddle's largest moves, in the smaller cell and then in HSE06, add up to over 0.8 Å, so HSE06's value is less sure."]}, "warnings_in_any_run_including_those_set_aside": {"cutoff_below_recommended": "The cutoff of 420 eV is below the recommended 500 eV.", "neb_end_point": "The last end point is at least 0.762 eV higher than another geometry on the same side of the energy maximum, so the barrier from this end point is underestimated.", "lost_moment": "An atom or the cell lost its initial magnetic moment."}, "run_times": ["a first look at one charge, with several r²SCAN relaxations side by side, in our DFT code (97 atoms): 111 s on 16 vCPUs (AMD EPYC).", "a stretch of the search, which is many r²SCAN relaxations and elastic bands, in our DFT code, 2 runs (97 to 301 atoms): 1,391 to 1,826 s each on 16 vCPUs (AMD EPYC, Intel Xeon).", "r²SCAN single point, in our DFT code, 2 runs (97 atoms): 16 to 18 s each on 16 vCPUs (AMD EPYC).", "r²SCAN single point, at the higher cutoff and on the finer mesh, in our DFT code, 2 runs (301 atoms): 46 to 50 s each on 16 vCPUs (AMD EPYC).", "relaxations in r²SCAN and then in HSE06, in our DFT code (97 atoms): 51 s on 16 vCPUs (AMD EPYC).", "elastic bands in r²SCAN and then in HSE06, with their ends' relaxations, in our DFT code (97 atoms): 273 s on 16 vCPUs (AMD EPYC).", "HSE06 single point, in our DFT code (97 atoms): 34 s on 16 vCPUs (AMD EPYC).", "r²SCAN single points that test a closed shell against spin-polarised states, in our DFT code, 3 runs (97 to 301 atoms): 37 to 112 s each on 16 vCPUs (AMD EPYC)."]}